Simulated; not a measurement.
{"material": "amorphous SiO₂/largely crystalline HfO₂ with an oxide layer of 50% Ca and 50% U", "family": "dipole layers between amorphous silica and largely crystalline hafnia", "design": {"dopant": "U", "codopant": "Ca", "share": 50}, "added_cations_1e14_per_cm2": {"Ca": 3.63, "U": 3.63}, "method": "Learned potentials made this structure. NEP89 quenched the two films, and PET-MAD relaxed them, and then, with every mass set to 25 u, melted the middle of the stack at 5000 K, held it at 3200 K for 4.5 ps, cooled it to 1400 K in 9 ps and then to 100 K, and relaxed it. r²SCAN at 500 eV (PAW, Γ point, dipole correction) then relaxed it for up to 12 steps, towards 0.12 eV/Å. Atoms tagged 0 stayed where the potentials put them, and those tagged 2 moved as one body. The undoped stacks' and crystalline oxides' values were calculated beforehand in the DFT code, with the same PAW files. A threshold shift is the vacuum step of a blank, which is the same stack with a layer of HfO₂, less this stack's.", "check_against_measurements": "This method missed its check: for six elements, differences between mean shifts were 0.32 V off, where 0.25 was allowed and predicting no change gives 0.44. That supports a large change's direction, and not its size. The other quantities are unchecked. No measured shift was compared for Ca. No measured shift was compared for U.", "limits": "There is no silicon channel, gate metal or fixed charge, and the layer was put at the interface by hand. The potentials have no explicit long-range electrostatics. PET-MAD's energies favour large dipoles more than r²SCAN's do, so it probably exaggerates differences between layers. The slab's free faces can set its gap. The melt's height is fixed by an assumed volume for each oxide, which the added thickness mostly repeats.", "note": "This is one small glass. Its step scatters from glass to glass by 0.6 to 1.2 V, depending on the layer, so only the mean of many is a prediction. A state's shares are as the DFT code divides it among the atoms, and another division would give other shares.", "zero_of_the_shifts": "The blank only adds HfO₂ to HfO₂, which should shift nothing, yet its vacuum step lies 0.26 ± 0.05 V from that of the stack with no layer, for an unknown cause. So the zero of these shifts is unsure by about that much, and those from the blank were mostly more negative than the measured ones.", "threshold_shift_of_all_cells_V": {"mean": -0.321, "standard_error": 0.074, "cells": 124, "mean_from_the_stack_with_no_layer": -0.041}, "r2SCAN": {"vacuum_step_hafnia_less_silica_eV": -1.24, "slab_gap_eV": 1.219, "highest_filled_state_shares": {"O": 0.95, "Si": 0.04, "Hf": 0.0, "Ca": 0.01, "U": 0.0}, "lowest_empty_state_shares": {"O": 0.1, "Si": 0.0, "Hf": 0.0, "Ca": 0.0, "U": 0.89}, "threshold_shift_V": -0.666, "largest_force_left_eV_per_angstrom": 0.491, "dopants": {"Ca": {"effective_coordination_number": 4.82, "oxygen_bond_angstrom": 2.325, "share_of_its_oxygens_on_Si": 0.78, "share_of_its_oxygens_on_Hf": 0.11}, "U": {"effective_coordination_number": 4.35, "oxygen_bond_angstrom": 2.015, "share_of_its_oxygens_on_Si": 0.32, "share_of_its_oxygens_on_Hf": 0.42}}, "Si_O_Si_bridges": 42, "oxygens_on_one_Si": 12, "O_O_bonds": 0}, "structure_from_the_learned_potentials": {"cell_angstrom": [10.5, 10.5, 30.0], "elements": "O O O O O Si O Si O O O O Si O Si O Si O Si O O O O Si O Si Si Si O Si O O O Si O Si Si O Si Si O O Si O O Si O Si O O O O O O O Si Si O O O O Si O O O O O O Si O O Si O Hf O O O O Hf Hf O O Hf O O Hf O O Hf O Hf O O O O O Hf O Hf O O O O O O O Hf O O O Hf Hf Hf O O Hf O Hf Hf O O O Hf Hf Hf O O O O O O Hf Hf Hf O O Hf O O O O O O Hf Ca O O O Ca O Ca O O U O O O O O O O U U O Ca O U O", "tags": "000101110101011001100000000101101110000000101101110011000101111110111101122221211211221121212222121122221221211221121212221111222112111211111212111111111111111111111111", "positions_angstrom": [[1.98, 3.914, 8.139], [7.871, 2.614, 8.257], [5.545, 5.747, 6.761], [5.058, 7.945, 10.479], [4.013, 0.08, 6.181], [4.868, 4.501, 14.372], [3.597, 5.098, 10.72], [0.117, 4.792, 11.862], [9.98, 6.447, 5.379], [6.398, 1.069, 12.148], [4.756, 4.007, 8.529], [1.271, 0.959, 10.78], [0.583, 4.335, 8.869], [6.93, 9.771, 10.106], [3.966, 8.625, 11.513], [0.914, 9.46, 9.119], [7.845, 2.907, 6.642], [3.816, 4.172, 15.608], [2.034, 0.021, 9.77], [8.814, 4.104, 6.121], [8.344, 1.584, 5.807], [6.611, 7.559, 8.438], [1.002, 4.284, 5.726], [5.262, 9.753, 6.797], [1.362, 9.98, 6.605], [8.335, 0.04, 6.329], [10.143, 5.045, 6.22], [0.324, 2.898, 14.086], [5.351, 8.254, 6.174], [10.214, 7.202, 16.515], [7.029, 10.465, 18.873], [2.798, 0.661, 8.433], [0.095, 3.275, 12.457], [7.555, 0.227, 11.25], [4.992, 2.899, 13.691], [9.176, 7.733, 6.018], [5.084, 4.227, 6.959], [10.095, 8.07, 7.314], [2.203, 3.553, 6.551], [0.196, 9.522, 7.67], [6.27, 3.27, 6.391], [4.989, 9.603, 8.384], [5.878, 2.593, 12.337], [9.394, 0.018, 7.584], [8.556, 1.305, 10.506], [4.946, 4.374, 10.139], [2.123, 1.965, 6.246], [2.999, 5.817, 12.063], [8.345, 9.95, 12.382], [6.306, 5.232, 10.678], [6.756, 10.362, 6.668], [8.835, 9.25, 5.4], [1.44, 5.474, 12.59], [2.948, 7.394, 11.887], [10.26, 2.956, 9.042], [2.582, 0.539, 6.833], [6.294, 7.138, 6.891], [3.118, 9.656, 10.611], [7.734, 7.048, 6.21], [10.324, 6.843, 14.967], [8.451, 3.932, 10.275], [7.674, 4.664, 11.422], [9.029, 5.425, 12.142], [3.895, 5.343, 13.337], [3.502, 0.169, 15.384], [10.331, 5.324, 7.822], [5.101, 2.972, 10.965], [0.582, 5.012, 10.328], [8.808, 2.568, 9.532], [4.706, 9.196, 12.775], [3.7, 4.014, 6.143], [5.918, 8.716, 9.378], [3.446, 2.202, 19.085], [1.728, 7.318, 23.093], [5.225, 0.635, 24.621], [10.477, 0.949, 22.794], [5.224, 3.442, 24.559], [7.013, 2.48, 18.955], [8.728, 2.068, 23.088], [5.353, 1.21, 19.119], [7.467, 7.731, 14.925], [1.725, 0.636, 24.616], [3.412, 3.7, 20.475], [8.74, 10.163, 20.749], [5.229, 8.695, 24.567], [5.229, 7.319, 23.097], [4.942, 1.807, 16.97], [1.922, 10.159, 20.41], [3.478, 9.984, 24.192], [10.438, 10.446, 18.958], [10.479, 9.986, 24.19], [1.922, 2.499, 14.381], [3.477, 0.95, 22.801], [8.728, 5.883, 24.618], [5.223, 5.882, 24.62], [6.982, 8.727, 22.616], [1.567, 1.259, 19.101], [10.477, 6.202, 22.798], [8.723, 1.137, 19.244], [5.272, 7.581, 20.79], [1.726, 5.882, 24.614], [3.477, 6.202, 22.798], [1.724, 3.442, 24.553], [6.977, 6.203, 22.805], [1.118, 6.648, 17.165], [3.471, 3.472, 22.603], [10.475, 4.731, 24.183], [5.373, 7.162, 17.356], [10.477, 8.722, 22.612], [8.684, 4.85, 20.822], [10.446, 3.76, 20.529], [3.473, 4.732, 24.184], [5.226, 2.068, 23.092], [8.703, 2.326, 20.947], [5.278, 2.316, 20.904], [6.979, 9.985, 24.196], [1.714, 4.866, 20.735], [1.726, 2.067, 23.085], [7.024, 9.102, 20.505], [1.731, 8.693, 24.562], [8.726, 3.444, 24.557], [10.472, 3.473, 22.6], [1.608, 6.333, 19.23], [5.048, 6.244, 19.208], [0.039, 9.069, 20.493], [8.635, 7.599, 21.001], [6.975, 3.476, 22.605], [6.978, 0.953, 22.807], [8.729, 8.694, 24.57], [6.908, 5.364, 19.055], [1.714, 9.402, 17.079], [6.976, 4.733, 24.189], [6.927, 3.789, 20.497], [3.535, 8.976, 20.467], [10.414, 5.145, 19.027], [8.732, 0.636, 24.618], [8.761, 6.295, 19.376], [1.659, 2.338, 20.927], [4.009, 10.081, 18.358], [7.17, 3.591, 12.528], [9.206, 0.969, 16.994], [3.486, 8.726, 22.611], [3.292, 7.603, 15.494], [8.729, 7.322, 23.098], [0.006, 0.28, 12.394], [10.407, 7.651, 19.163], [1.686, 1.546, 17.027], [10.415, 2.448, 19.012], [6.458, 9.556, 13.84], [6.269, 5.096, 14.704], [1.756, 5.683, 15.107], [3.323, 7.657, 18.916], [10.003, 1.53, 14.301], [3.628, 8.83, 16.827], [5.882, 9.407, 16.168], [8.81, 6.424, 17.123], [10.426, 4.178, 14.922], [5.203, 10.166, 20.614], [1.76, 7.624, 20.953], [9.518, 8.722, 16.635], [3.386, 5.116, 18.879], [7.224, 8.038, 16.788], [3.452, 2.055, 15.769], [0.839, 9.824, 14.586], [8.518, 5.479, 14.659], [5.126, 4.815, 20.726], [0.095, 0.128, 16.048], [7.389, 7.939, 18.839]]}, "structure_after_r2SCAN": {"cell_angstrom": [10.5, 10.5, 30.0], "elements": "O O O O O Si O Si O O O O Si O Si O Si O Si O O O O Si O Si Si Si O Si O O O Si O Si Si O Si Si O O Si O O Si O Si O O O O O O O Si Si O O O O Si O O O O O O Si O O Si O Hf O O O O Hf Hf O O Hf O O Hf O O Hf O Hf O O O O O Hf O Hf O O O O O O O Hf O O O Hf Hf Hf O O Hf O Hf Hf O O O Hf Hf Hf O O O O O O Hf Hf Hf O O Hf O O O O O O Hf Ca O O O Ca O Ca O O U O O O O O O O U U O Ca O U O", "tags": "000101110101011001100000000101101110000000101101110011000101111110111101122221211211221121212222121122221221211221121212221111222112111211111212111111111111111111111111", "positions_angstrom": [[1.98, 3.914, 8.139], [7.871, 2.614, 8.257], [5.545, 5.747, 6.761], [5.069, 7.947, 10.496], [4.013, 0.08, 6.181], [4.718, 4.441, 14.456], [3.617, 5.198, 10.687], [0.088, 4.894, 11.793], [9.98, 6.447, 5.379], [6.536, 1.256, 12.108], [4.756, 4.007, 8.529], [1.292, 0.966, 10.776], [0.583, 4.335, 8.869], [6.885, 9.807, 10.088], [3.971, 8.668, 11.492], [0.914, 9.46, 9.119], [7.845, 2.907, 6.642], [3.542, 4.04, 15.528], [2.036, 0.031, 9.753], [8.814, 4.104, 6.121], [8.344, 1.584, 5.807], [6.611, 7.559, 8.438], [1.002, 4.284, 5.726], [5.262, 9.753, 6.797], [1.362, 9.98, 6.605], [8.335, 0.04, 6.329], [10.143, 5.045, 6.22], [0.212, 2.742, 13.86], [5.351, 8.254, 6.174], [9.708, 6.99, 16.048], [6.447, 10.29, 18.406], [2.798, 0.661, 8.433], [-0.052, 3.383, 12.35], [7.558, 0.238, 11.216], [5.046, 2.922, 13.745], [9.176, 7.733, 6.018], [5.084, 4.227, 6.959], [10.095, 8.07, 7.314], [2.203, 3.553, 6.551], [0.196, 9.522, 7.67], [6.27, 3.27, 6.391], [4.989, 9.603, 8.384], [5.901, 2.725, 12.356], [9.394, 0.018, 7.584], [8.683, 1.139, 10.413], [4.949, 4.447, 10.105], [2.123, 1.965, 6.246], [3.03, 5.85, 12.07], [8.242, 9.896, 12.37], [6.337, 5.304, 10.536], [6.756, 10.362, 6.668], [8.835, 9.25, 5.4], [1.455, 5.483, 12.539], [3.007, 7.433, 11.983], [10.26, 2.956, 9.042], [2.582, 0.539, 6.833], [6.294, 7.138, 6.891], [3.079, 9.591, 10.54], [7.734, 7.048, 6.21], [9.919, 6.496, 14.547], [8.336, 3.704, 10.402], [7.664, 4.756, 11.331], [9.01, 5.537, 11.943], [3.942, 5.309, 13.308], [3.057, 0.056, 15.061], [10.331, 5.324, 7.822], [5.099, 3.093, 11.009], [0.591, 5.08, 10.279], [8.829, 2.483, 9.519], [4.678, 9.416, 12.673], [3.7, 4.014, 6.143], [5.911, 8.715, 9.376], [2.887, 2.101, 18.429], [1.134, 7.186, 22.582], [4.631, 0.503, 24.109], [9.883, 0.816, 22.283], [4.63, 3.31, 24.047], [6.456, 2.306, 18.467], [8.134, 1.936, 22.577], [4.812, 1.02, 18.673], [7.035, 7.542, 14.359], [1.131, 0.503, 24.104], [2.829, 3.544, 19.961], [8.191, 9.993, 20.18], [4.635, 8.563, 24.055], [4.634, 7.187, 22.586], [4.681, 1.522, 16.529], [1.336, 10.026, 19.903], [2.884, 9.852, 23.681], [9.892, 10.288, 18.351], [9.885, 9.854, 23.679], [1.844, 2.466, 14.031], [2.883, 0.817, 22.289], [8.134, 5.75, 24.107], [4.629, 5.749, 24.109], [6.387, 8.595, 22.104], [1.009, 1.11, 18.605], [9.883, 6.069, 22.287], [8.145, 0.964, 18.695], [4.692, 7.442, 20.329], [1.132, 5.75, 24.102], [2.883, 6.07, 22.287], [1.13, 3.31, 24.042], [6.383, 6.071, 22.294], [0.613, 6.533, 16.773], [2.877, 3.34, 22.092], [9.881, 4.599, 23.671], [4.6, 6.704, 16.805], [9.883, 8.59, 22.101], [8.095, 4.704, 20.313], [9.86, 3.603, 20.021], [2.879, 4.6, 23.673], [4.632, 1.935, 22.58], [8.126, 2.174, 20.422], [4.653, 2.178, 20.386], [6.385, 9.853, 23.685], [1.135, 4.713, 20.282], [1.132, 1.935, 22.573], [6.453, 8.894, 19.951], [1.136, 8.561, 24.05], [8.132, 3.311, 24.046], [9.878, 3.341, 22.088], [1.039, 6.194, 18.81], [4.479, 6.076, 18.796], [-0.521, 8.944, 19.977], [7.985, 7.445, 20.468], [6.381, 3.344, 22.094], [6.383, 0.821, 22.295], [8.135, 8.562, 24.059], [6.322, 5.154, 18.52], [1.217, 9.221, 16.717], [6.381, 4.6, 23.678], [6.366, 3.622, 19.989], [2.975, 8.856, 19.994], [9.854, 5.007, 18.567], [8.138, 0.504, 24.106], [8.171, 6.146, 18.876], [1.122, 2.191, 20.391], [3.448, 9.956, 17.94], [7.077, 3.884, 12.602], [8.507, 0.74, 16.44], [2.892, 8.593, 22.099], [2.717, 7.535, 15.018], [8.134, 7.189, 22.587], [-0.019, -0.064, 12.175], [9.804, 7.506, 18.693], [1.114, 1.361, 16.517], [9.852, 2.282, 18.498], [6.379, 9.739, 13.818], [6.018, 5.14, 15.064], [1.469, 5.481, 14.97], [2.798, 7.515, 18.469], [9.938, 1.34, 13.932], [3.112, 8.686, 16.394], [5.304, 8.919, 15.768], [8.353, 6.112, 16.634], [10.286, 3.836, 14.926], [4.648, 10.011, 20.168], [1.176, 7.508, 20.456], [8.984, 8.469, 16.142], [2.793, 4.978, 18.428], [6.423, 7.251, 16.121], [3.048, 1.908, 15.618], [0.3, 9.458, 14.291], [8.347, 4.917, 14.507], [4.55, 4.661, 20.256], [-0.465, -0.162, 15.718], [6.651, 7.661, 18.227]]}, "run_times": ["melt and quench of 2 cells with the learned potential PET-MAD, 64 runs (168 atoms): 3,967 to 7,503 s each on 4 vCPUs (AMD EPYC).", "r²SCAN relaxation, 128 runs (168 atoms): 435 to 2,648 s each on 16 vCPUs (AMD EPYC, Intel Xeon).", "HSE06 single point, 4 runs (168 atoms): 721 to 2,052 s each on 16 vCPUs (AMD EPYC, Intel Xeon)."]}